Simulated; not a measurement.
{"formula": "NaFe3(SO4)2(OH)6", "space_group": "C2", "property": "altermagnetism and spin splitting", "method": {"name": "r²SCAN+U (U = 2.5 eV on Fe)", "program": "dft", "known_error": "Its classing of a given order agreed with a second analysis for all 137 antiferromagnets in our tests, so it is as sure as the calculated order and structure."}, "notes": ["These values belong to the calculated collinear order, which may well not be the real one, and another order would have others.", "The remaining notes are on the crystal's structure and ground state.", "In our tests on oxides, the gap in r²SCAN with a U missed measured ones by 0.5 eV on average, and was about as often too wide as too narrow.", "r²SCAN+U can choose the wrong magnetic order, or give one to a crystal that really has none."], "caution": "The crystal's structure or ground state is in some doubt; see the notes after the results.", "values": {"is_altermagnet": false, "largest_spin_moment_within_a_sphere_μB": 4.04}, "structure": {"cell": {"a": 11.782, "b": 7.344, "c": 6.936, "beta": 121.2}, "sites": [["Na", "2a", 0, 0, 0], ["Fe", "2b", 0, 0.9816, 0.5], ["Fe", "4c", 0.249, 0.7327, 0.9998], ["H", "4c", 0.012, 0.6884, 0.6936], ["H", "4c", 0.0125, 0.2785, 0.692], ["H", "4c", 0.193, 0.4828, 0.7183], ["S", "4c", 0.1869, 0.4824, 0.3141], ["O", "4c", 0.069, 0.1708, 0.7434], ["O", "4c", 0.07, 0.7948, 0.7421], ["O", "4c", 0.098, 0.4832, 0.4037], ["O", "4c", 0.1613, 0.317, 0.1744], ["O", "4c", 0.1615, 0.6475, 0.1742], ["O", "4c", 0.1734, 0.9822, 0.4955], ["O", "4c", 0.2426, 0.483, 0.8827]], "relaxed_in": "r²SCAN+U (U = 2.5 eV on Fe)", "starting_structure": "a measured one from the Crystallography Open Database"}, "ground_state": {"method": "r²SCAN+U", "program": "dft", "energy_above_hull_meV_per_atom": 0, "magnetic_order": "antiferromagnetic"}, "notes_on_the_results": {"notes": ["In the calculated order, spins are opposed in all of the Fe1–Fe2 pairs at 3.66 Å and in all of the Fe2–Fe2 pairs at 3.67 Å. An element's sites are numbered as they come in the structure. The real crystal's pattern can be another.", "It isn't an altermagnet, since a translation takes one spin's atoms to the other's, which makes the two spins' bands the same at every k-point. None of the orders that were searched is one.", "The remaining notes are on the crystal's structure and ground state.", "The crystal's relaxation began in space group R-3m with 26 atoms in the primitive cell, and didn't keep that symmetry.", "In rougher runs, whose k-points may differ, another magnetic order lies only 0.6 meV per Fe above the one that is given, and has a gap in r²SCAN+U that is about 0.3 eV narrower.", "A non-collinear magnetic order, of which none was calculated, is likely to be lower."]}}